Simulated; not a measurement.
{"formula": "K2PaBr2Cl4", "space_group": "I4/mmm", "property": "effective masses", "method": {"name": "r²SCAN+rVV10 without spin–orbit coupling or phonons, as the bare bands' conductivity masses, averaged over each edge's carriers at 300 K", "program": "The DFT code and BoltzTraP2 26.3.1"}, "notes": ["A carrier's mass is the harmonic mean over directions.", "The distance to the next band is the least at one k-point, among the states within 0.1 eV of the edge.", "A density-of-states mass is that of one band with both spins which would hold as many carriers.", "The moments are held in their order, which a real crystal may have lost at 300 K. Another order, even of nearly the same energy, can halve or double a heavy mass.", "Values are capped at 50 mₑ. A heavier mass is only rough, and the interpolation's noise can make it far too light.", "In reality an actinide's 5f bands are much changed by spin–orbit coupling and by correlation, which are left out, so the figures for any edge that is made of them are only a rough guide.", "Coordinates of k are in the reciprocal axes of the conventional cell.", "The remaining notes are on the crystal's structure and ground state.", "Few compounds of Pa have been made, so a missing competing phase is likelier than usual.", "A partly filled 5f shell has several states in r²SCAN, and a calculation can end in one that is up to 0.1 eV per atom above the lowest, with another gap and another ranking of the magnetic orders.", "r²SCAN puts the filled 5f levels of protactinium too high and the empty ones too low, so the real gap may be much wider than r²SCAN's, as it was by 1.5 to 2 eV in our tests of three dioxides.", "With spin–orbit coupling a gap in r²SCAN+rVV10 is usually too narrow, so it needn't be nearer the real one than the gap without.", "r²SCAN+rVV10 can choose the wrong magnetic order, or give one to a crystal that really has none."], "caution": "Some of these results are doubtful; see the notes after them.", "values": {"electron_mass_mₑ": 7.6, "electron_masses_by_direction_mₑ": {"in the ab plane": 9.9, "along c": 5.2}, "electron_density_of_states_mass_mₑ": 8.2, "effective_density_of_conduction_states_at_300_K_per_cm3": 5.9e+20, "conduction_bottom_at": "zone-boundary point k = (0, 0, 1)", "distance_to_the_next_conduction_band_of_its_spin_eV": 0.01, "distance_to_the_conduction_bottom_of_the_other_spin_eV": 0.45, "hole_mass_mₑ": "over 50", "hole_masses_by_direction_mₑ": {"in the ab plane": "over 50", "along c": "over 50"}, "hole_density_of_states_mass_mₑ": 24, "effective_density_of_valence_states_at_300_K_per_cm3": 2.9e+21, "valence_top_at": "zone-boundary point k = (0.5, 0.5, 0)", "distance_to_the_next_valence_band_of_its_spin_eV": 2.81, "distance_to_the_valence_top_of_the_other_spin_eV": 2.84}, "structure": {"cell": {"a": 7.254, "c": 10.837}, "sites": [["K", "4d", 0, 0.5, 0.25], ["Pa", "2a", 0, 0, 0], ["Br", "4e", 0, 0, 0.2589], ["Cl", "8h", 0.2551, 0.2551, 0]], "relaxed_in": "r²SCAN+rVV10", "starting_structure": "a calculated one from the Alexandria database"}, "ground_state": {"method": "r²SCAN+rVV10", "program": "dft", "energy_above_hull_meV_per_atom": 39, "magnetic_order": "ferromagnetic", "kind_of_order_is_decided_in_this_method": false}, "notes_on_the_results": {"notes": ["The valence band comes within 0.02 eV of its top at the zone-boundary point k = (0, 0, 1) too.", "Holes, whose edge lies at the zone-boundary point k = (0.5, 0.5, 0): 620 mₑ in the ab plane and 640 along c, with a harmonic mean of 630. Their band comes within 0.02 eV of that edge at the zone-boundary point k = (0, 0, 1), where the gap counts as direct. Their density-of-states mass, that of one band with both spins which would hold as many carriers as all their valleys do, is 23.7 mₑ. At the edge's own wavevector, the next band of its spin lies 2.87 eV lower. Among the states within 0.1 eV of the edge, that vertical distance falls to about 2.81 eV. The other spin's edge lies about 2.84 eV lower.", "HSE06 puts the conduction bottom at zone-boundary point k = (0.5, 0, 0.5), so the electrons' masses may differ from these.", "HSE06 puts the valence top at zone-boundary point k = (0.5, 0, 0.5), so the holes' masses may differ from these.", "The gap of these bands, 1.26 eV, is well under HSE06's, 3.33, so their edges may be other states than the real ones, or have other shapes.", "The remaining notes are on the crystal's structure and ground state.", "The ground state's moments on protactinium are the spins alone, without the orbital moments that spin–orbit coupling brings. The real moments on protactinium, and their order, may be quite different, or they may vanish.", "The magnetic order is undecided, since the lowest states are too close to rank with confidence. The spins lie 7.3 Å or more apart and hardly couple, so they would be paramagnetic at all but the lowest temperatures.", "The gap depends on the order: in r²SCAN+rVV10 and on the same k-points, another state, with opposed spins and no net moment, has a gap that is 0.08 eV wider."], "on_the_method": {"known_error": "We have no test on magnets or on bands as narrow as its electrons' and holes', whose masses depend strongly on the functional, and whose real carriers often hop as small polarons."}}, "run_times": {"this_property": ["r²SCAN+rVV10 single point with band energies, 5 runs (9 atoms, 128 k-points, spin-polarised): from 11 s (bands at 37 k-points) to 31 s (bands at 320 k-points) on 16 vCPUs (Intel Xeon), summing to 1.9 min.", "r²SCAN+rVV10 single point with band energies (9 atoms, 128 k-points, bands at 2 k-points, spin-polarised): 26 s on 4 vCPUs (Intel Xeon).", "BoltzTraP2, band interpolation and Boltzmann transport (9 atoms, 10 bands, 186 irreducible k-points): 6 s on 4 vCPUs (AMD EPYC).", "Together these used 32 vCPU-minutes."]}}